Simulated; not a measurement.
{"series": "A molecule breaks one of its bonds on a bare surface (the etchant: CH₃F)", "what_changes": "the surface and its site", "about": "These values are gathered from the members' own records, and the series may have further members that aren't given here. A pair of members is compared in the methods that have both. The methods disagree on it if two put it in opposite orders, each by more than any stated margin, and it's otherwise too close to tell if one is within that margin. Signs are counted likewise. A percentage is null where the mean size is within the margin. Agreement between methods doesn't show that they're right.", "quantities": [{"quantity": "the barrier from the lowest earlier minimum on the surface to the saddle, in eV", "methods_and_checks": [{"for": ["bare 4H-SiC(11-20)", "bare Ge(100), with buckled dimers (p(2×2))", "bare InP(110)", "bare NiO(100)", "bare Si(100), with buckled dimers (p(2×2))", "bare Si(111), with adatoms and rest atoms (2×2)", "bare amorphous HfO₂", "bare amorphous InGaZnO₄", "bare anatase TiO₂(001)", "bare anatase TiO₂(101)", "bare diamond(100), with symmetric dimers (2×1)", "bare monoclinic HfO₂(-111)", "bare monoclinic HfO₂(001)", "bare monoclinic WO₃(001)", "bare monoclinic ZrO₂(-111)", "bare rutile TiO₂(110)", "bare tetragonal SrTiO₃(001), SrO-ended", "bare tetragonal SrTiO₃(001), TiO₂-ended", "bare zinc-blende ZnS(110)", "bare α-Al₂O₃(0001)"], "about": "Plane-wave PAW DFT on slabs in the DFT code, with no zero-point terms. A learned potential proposed the structures, r²SCAN+rVV10 converged them, and any other method is a single point on those. This sort of step hasn't been checked against measurements. Where 17 saddles from the same search were set against experiments, mostly for small molecules on silicon and metals, r²SCAN+rVV10's energy from the gas was off by 0.38 eV on average (70% of their mean size), and too low in 16. RPBE has no dispersion term, so can put a state that dispersion binds, as it does a large adsorbed molecule, far too high. The methods' agreement is therefore also counted without it."}, {"for": ["bare Ag(111)", "bare Al(111)", "bare Au(111)", "bare C54-TiSi₂(001)", "bare CoSi₂(111), ending in a Si–Co–Si trilayer", "bare Cu(100)", "bare Cu(110)", "bare Cu(111)", "bare Ir(111)", "bare IrO₂(110)", "bare Mo(110)", "bare Nb(110)", "bare NiAl(110)", "bare NiSi(010), in the setting Pnma, whose b is the shortest axis", "bare Pt(111)", "bare Re(0001)", "bare Rh(111)", "bare Ru(0001)", "bare Ru(10-10)", "bare RuAl(110)", "bare Ta(110)", "bare TiC(100)", "bare TiN(100)", "bare TiN(111), ending in Ti", "bare W(110)", "bare WC(0001), ending in W", "bare ZrN(100)", "bare cubic TaN(100), distorted", "bare β-Mo₂N(001)", "bare θ-TaN(0001), ending in Ta"], "about": "Plane-wave PAW DFT on slabs in the DFT code, with no zero-point terms. A learned potential proposed the structures, r²SCAN+rVV10 converged them, and any other method is a single point on those. This sort of step hasn't been checked against measurements. Where 17 saddles from the same search were set against experiments, mostly for small molecules on silicon and metals, r²SCAN+rVV10's energy from the gas was off by 0.38 eV on average (70% of their mean size), and too low in 16. In a related check of 14 measured bonds of H, O, Cl and I atoms to metals, r²SCAN+rVV10 overbound by a mean 12% (28% in the four with a halogen), where RPBE erred by 5%. RPBE has no dispersion term, so can put a state that dispersion binds, as it does a large adsorbed molecule, far too high. The methods' agreement is therefore also counted without it."}, {"for": ["bare Co(0001)", "bare Ni(100)", "bare Ni(111)", "bare Pd(111)", "bare RuO₂(110)", "bare Ti(0001)"], "about": "Plane-wave PAW DFT on slabs in the DFT code, with no zero-point terms. A learned potential proposed the structures, r²SCAN+rVV10 converged them, and any other method is a single point on those. This sort of step hasn't been checked against measurements. Where 17 saddles from the same search were set against experiments, mostly for small molecules on silicon and metals, r²SCAN+rVV10's energy from the gas was off by 0.38 eV on average (70% of their mean size), and too low in 16. In a related check of 14 measured bonds of H, O, Cl and I atoms to metals, r²SCAN+rVV10 overbound by a mean 12% (28% in the four with a halogen), where RPBE erred by 5%. The methods' agreement is therefore also counted without them."}], "members": [{"member": "bare 4H-SiC(11-20)", "note": "Its own record lists a doubt. Its path leads to CH₃ (on 1 Si) + F (on 1 Si), in a form 1.06 eV above the lowest product found in r²SCAN+rVV10. The barrier to that one wasn't calculated.", "r²SCAN+rVV10": 0.63, "HSE06-D3(BJ)": 0.94, "rev-vdW-DF2": 0.56, "RPBE": 0.56}, {"member": "bare Ag(111)", "r²SCAN+rVV10": 1.42, "rev-vdW-DF2": 1.51, "RPBE": 1.63}, {"member": "bare Al(111)", "r²SCAN+rVV10": 0.61, "RPBE": 0.69}, {"member": "bare Au(111)", "note": "Its own record lists a doubt.", "r²SCAN+rVV10": 2.09, "rev-vdW-DF2": 2.09, "RPBE": 2.44}, {"member": "bare C54-TiSi₂(001)", "note": "Its value was withheld."}, {"member": "bare Co(0001)", "r²SCAN+rVV10": 1.0, "rev-vdW-DF2": 1.03, "RPBE": 1.12}, {"member": "bare CoSi₂(111), ending in a Si–Co–Si trilayer", "r²SCAN+rVV10": 0.62, "rev-vdW-DF2": 0.74, "RPBE": 0.96}, {"member": "bare Cu(100)", "r²SCAN+rVV10": 1.13, "rev-vdW-DF2": 1.17, "RPBE": 1.28}, {"member": "bare Cu(110)", "note": "Its own record lists a doubt.", "r²SCAN+rVV10": 1.13, "rev-vdW-DF2": 1.23, "RPBE": 1.33}, {"member": "bare Cu(111)", "r²SCAN+rVV10": 1.27, "rev-vdW-DF2": 1.33, "RPBE": 1.47}, {"member": "bare Ge(100), with buckled dimers (p(2×2))", "note": "Its own record lists a doubt.", "r²SCAN+rVV10": 0.49, "HSE06-D3(BJ)": 0.68, "rev-vdW-DF2": 0.5, "RPBE": 0.62}, {"member": "bare InP(110)", "r²SCAN+rVV10": 0.64, "HSE06-D3(BJ)": 0.83, "rev-vdW-DF2": 0.63, "RPBE": 0.84, "ωB97M-V": 0.89}, {"member": "bare Ir(111)", "note": "No path was found."}, {"member": "bare IrO₂(110)", "note": "Its own record lists a doubt. ", "r²SCAN+rVV10": 1.48, "rev-vdW-DF2": 1.29, "RPBE": 1.27}, {"member": "bare Mo(110)", "note": "Its own record lists a doubt.", "r²SCAN+rVV10": 0.86, "rev-vdW-DF2": 0.76, "RPBE": 1.01}, {"member": "bare Nb(110)", "r²SCAN+rVV10": 0.39, "rev-vdW-DF2": 0.4, "RPBE": 0.56}, {"member": "bare Ni(100)", "note": "Its own record lists a doubt. ", "r²SCAN+rVV10": 0.88, "rev-vdW-DF2": 1.03, "RPBE": 1.11}, {"member": "bare Ni(111)", "r²SCAN+rVV10": 1.16, "rev-vdW-DF2": 1.19, "RPBE": 1.26}, {"member": "bare NiAl(110)", "rev-vdW-DF2": 0.7, "RPBE": 0.75}, {"member": "bare NiO(100)", "note": "Its own record lists a doubt. Its path leads to CH₃ (on 1 Ni) + F (on 1 Ni), in a form 0.67 eV above the lowest product found in r²SCAN+rVV10. The barrier to that one wasn't calculated.", "r²SCAN+rVV10": 1.98, "HSE06-D3(BJ)": 2.91, "rev-vdW-DF2": 1.61, "RPBE": 1.7}, {"member": "bare NiSi(010), in the setting Pnma, whose b is the shortest axis", "note": "Its own record lists a doubt. Its path leads to CH₃ (on 2 Ni) + F (on 1 Si), in a form 1.32 eV above the lowest product found in r²SCAN+rVV10. The barrier to that one wasn't calculated.", "rev-vdW-DF2": 0.49, "RPBE": 0.65}, {"member": "bare Pd(111)", "note": "Its own record lists a doubt.", "r²SCAN+rVV10": 1.6, "rev-vdW-DF2": 1.61, "RPBE": 1.89}, {"member": "bare Pt(111)", "note": "Its own record lists a doubt.", "r²SCAN+rVV10": 1.8, "rev-vdW-DF2": 1.76, "RPBE": 2.05}, {"member": "bare Re(0001)", "r²SCAN+rVV10": 1.2, "rev-vdW-DF2": 1.14, "RPBE": 1.2}, {"member": "bare Rh(111)", "note": "No path was found."}, {"member": "bare Ru(0001)", "note": "No path was found."}, {"member": "bare Ru(10-10)", "note": "No path was found."}, {"member": "bare RuAl(110)", "note": "Its own record lists a doubt. Its saddle is very loose, or another motion's. At its highest saddle the molecule is also losing an H, so that isn't the saddle of the named bond's plain splitting.", "r²SCAN+rVV10": 0.56, "rev-vdW-DF2": 0.51, "RPBE": 0.64}, {"member": "bare RuO₂(110)", "note": "Its own record lists a doubt. Its path leads to CH₃ (on 1 Ru) + F (on 1 Ru), in a form 1.01 eV above the lowest product found in r²SCAN+rVV10. The barrier to that one wasn't calculated.", "r²SCAN+rVV10": 1.41, "rev-vdW-DF2": 1.4, "RPBE": 1.42}, {"member": "bare Si(100), with buckled dimers (p(2×2))", "note": "Its own record lists a doubt.", "r²SCAN+rVV10": 0.14, "HSE06-D3(BJ)": 0.25, "rev-vdW-DF2": 0.14, "RPBE": 0.24}, {"member": "bare Si(111), with adatoms and rest atoms (2×2)", "note": "Its own record lists a doubt.", "r²SCAN+rVV10": 0.59, "HSE06-D3(BJ)": 0.67, "rev-vdW-DF2": 0.61, "RPBE": 0.71}, {"member": "bare Ta(110)", "r²SCAN+rVV10": 0.44, "rev-vdW-DF2": 0.45, "RPBE": 0.61}, {"member": "bare Ti(0001)", "note": "Its own record lists a doubt.", "r²SCAN+rVV10": 0.35, "rev-vdW-DF2": 0.25, "RPBE": 0.44}, {"member": "bare TiC(100)", "note": "Its value was withheld."}, {"member": "bare TiN(100)", "note": "Its own record lists a doubt.", "r²SCAN+rVV10": 0.66, "rev-vdW-DF2": 0.64, "RPBE": 0.63}, {"member": "bare TiN(111), ending in Ti", "note": "Its own record lists a doubt.", "r²SCAN+rVV10": 0.27, "rev-vdW-DF2": 0.17, "RPBE": 0.37}, {"member": "bare W(110)", "r²SCAN+rVV10": 0.82, "rev-vdW-DF2": 0.74, "RPBE": 0.74}, {"member": "bare WC(0001), ending in W", "note": "Its own record lists a doubt. Its saddle is very loose, or another motion's. At its highest saddle the molecule is also losing an H, so that isn't the saddle of the named bond's plain splitting. Its path leads to CH₂ (on 3 W) + F (on 1 W) + H (on 3 W), in a form 0.75 eV above the lowest product found in r²SCAN+rVV10. The barrier to that one wasn't calculated.", "r²SCAN+rVV10": 0.86, "rev-vdW-DF2": 0.79, "RPBE": 1.02}, {"member": "bare ZrN(100)", "r²SCAN+rVV10": 0.43, "rev-vdW-DF2": 0.39, "RPBE": 0.41}, {"member": "bare amorphous HfO₂", "note": "Its own record lists a doubt. At the saddle O82–C94 is 2.16 Å and the angle O82–C94–F98 is 148°, so O82 attacks from behind the bond. ", "r²SCAN+rVV10": 0.79, "HSE06-D3(BJ)": 0.95, "rev-vdW-DF2": 0.79, "RPBE": 1.08}, {"member": "bare amorphous InGaZnO₄", "note": "Its own record lists a doubt. At the saddle O82–C94 is 2.06 Å and the angle O82–C94–F98 is 167°, so O82 attacks from behind the bond. ", "r²SCAN+rVV10": 0.85, "HSE06-D3(BJ)": 1.04, "rev-vdW-DF2": 0.85, "RPBE": 1.06, "ωB97M-V": 1.0}, {"member": "bare anatase TiO₂(001)", "note": "Its own record lists a doubt. By intermediate 1, before the gas splits, the slab's own bonds have changed (Ti91–O101 parted). The barrier counts from after the slab's change. At the saddle O101–C109 is 2.05 Å and the angle O101–C109–F113 is 174°, so O101 attacks from behind the bond. ", "r²SCAN+rVV10": 0.73, "HSE06-D3(BJ)": 0.83, "rev-vdW-DF2": 0.74, "RPBE": 0.9, "ωB97M-V": 0.91}, {"member": "bare anatase TiO₂(101)", "r²SCAN+rVV10": 1.56, "HSE06-D3(BJ)": 1.77, "rev-vdW-DF2": 1.51, "RPBE": 1.76, "ωB97M-V": 1.74}, {"member": "bare cubic TaN(100), distorted", "note": "Its own record lists a doubt.", "r²SCAN+rVV10": 0.51, "rev-vdW-DF2": 0.45, "RPBE": 0.44}, {"member": "bare diamond(100), with symmetric dimers (2×1)", "note": "Its own record lists a doubt.", "r²SCAN+rVV10": 1.41, "HSE06-D3(BJ)": 1.61, "rev-vdW-DF2": 1.32, "RPBE": 1.55}, {"member": "bare monoclinic HfO₂(-111)", "r²SCAN+rVV10": 1.44, "HSE06-D3(BJ)": 1.64, "rev-vdW-DF2": 1.38, "RPBE": 1.61, "ωB97M-V": 1.61}, {"member": "bare monoclinic HfO₂(001)", "note": "Its own record lists a doubt. By intermediate 1, before the gas splits, the slab's own bonds have changed (Hf87–O92 formed, and Hf85–O92 parted). That is one of the two moves that lead to a lower form of the slab, though in r²SCAN+rVV10 it costs 0.1 to 0.2 eV by itself. The highest saddle comes before the splitting's own, which lies at -0.61 eV in r²SCAN+rVV10. The barrier counts from after the slab's change. At saddle 2 O92–C97 is 2.14 Å and the angle O92–C97–F101 is 171°, so O92 attacks from behind the bond. ", "r²SCAN+rVV10": 0.56, "HSE06-D3(BJ)": 0.73, "rev-vdW-DF2": 0.6, "RPBE": 0.9, "ωB97M-V": 0.73}, {"member": "bare monoclinic WO₃(001)", "note": "Its own record lists a doubt.", "r²SCAN+rVV10": 1.71, "HSE06-D3(BJ)": 2.17, "rev-vdW-DF2": 1.65, "RPBE": 1.95, "ωB97M-V": 1.92}, {"member": "bare monoclinic ZrO₂(-111)", "r²SCAN+rVV10": 1.48, "HSE06-D3(BJ)": 1.67, "rev-vdW-DF2": 1.41, "RPBE": 1.65, "ωB97M-V": 1.64}, {"member": "bare rutile TiO₂(110)", "note": "Its own record lists a doubt.", "r²SCAN+rVV10": 1.78, "HSE06-D3(BJ)": 1.98, "rev-vdW-DF2": 1.73, "RPBE": 2.0, "ωB97M-V": 1.94}, {"member": "bare tetragonal SrTiO₃(001), SrO-ended", "note": "Its own record lists a doubt. At the saddle O89–C97 is 2.01 Å and the angle O89–C97–F101 is 162°, so O89 attacks from behind the bond. ", "r²SCAN+rVV10": 1.41, "HSE06-D3(BJ)": 1.55, "rev-vdW-DF2": 1.34, "RPBE": 1.52, "ωB97M-V": 1.67}, {"member": "bare tetragonal SrTiO₃(001), TiO₂-ended", "note": "Its own record lists a doubt.", "r²SCAN+rVV10": 1.73, "HSE06-D3(BJ)": 1.94, "rev-vdW-DF2": 1.62, "RPBE": 1.79, "ωB97M-V": 1.92}, {"member": "bare zinc-blende ZnS(110)", "r²SCAN+rVV10": 1.11, "HSE06-D3(BJ)": 1.29, "rev-vdW-DF2": 1.06, "RPBE": 1.3, "ωB97M-V": 1.35}, {"member": "bare α-Al₂O₃(0001)", "r²SCAN+rVV10": 1.19, "HSE06-D3(BJ)": 1.34, "rev-vdW-DF2": 1.09, "RPBE": 1.21, "ωB97M-V": 1.37}, {"member": "bare β-Mo₂N(001)", "note": "Its own record lists a doubt.", "r²SCAN+rVV10": 0.76, "rev-vdW-DF2": 0.7, "RPBE": 0.71}, {"member": "bare θ-TaN(0001), ending in Ta", "note": "Its own record lists a doubt.", "r²SCAN+rVV10": 0.46, "rev-vdW-DF2": 0.54, "RPBE": 0.69}]}, {"quantity": "the largest rise on the whole way from the reactants to the products, any desorption included, in eV", "methods_and_checks": [{"for": ["bare 4H-SiC(11-20)", "bare Ge(100), with buckled dimers (p(2×2))", "bare InP(110)", "bare NiO(100)", "bare Si(100), with buckled dimers (p(2×2))", "bare Si(111), with adatoms and rest atoms (2×2)", "bare amorphous HfO₂", "bare amorphous InGaZnO₄", "bare anatase TiO₂(001)", "bare anatase TiO₂(101)", "bare diamond(100), with symmetric dimers (2×1)", "bare monoclinic HfO₂(-111)", "bare monoclinic HfO₂(001)", "bare monoclinic WO₃(001)", "bare monoclinic ZrO₂(-111)", "bare rutile TiO₂(110)", "bare tetragonal SrTiO₃(001), SrO-ended", "bare tetragonal SrTiO₃(001), TiO₂-ended", "bare zinc-blende ZnS(110)", "bare α-Al₂O₃(0001)"], "about": "Plane-wave PAW DFT on slabs in the DFT code, with no zero-point terms. A learned potential proposed the structures, r²SCAN+rVV10 converged them, and any other method is a single point on those. This sort of step hasn't been checked against measurements. Where 17 saddles from the same search were set against experiments, mostly for small molecules on silicon and metals, r²SCAN+rVV10's energy from the gas was off by 0.38 eV on average (70% of their mean size), and too low in 16. RPBE has no dispersion term, so can put a state that dispersion binds, as it does a large adsorbed molecule, far too high. The methods' agreement is therefore also counted without it."}, {"for": ["bare Ag(111)", "bare Al(111)", "bare Au(111)", "bare C54-TiSi₂(001)", "bare CoSi₂(111), ending in a Si–Co–Si trilayer", "bare Cu(100)", "bare Cu(110)", "bare Cu(111)", "bare Ir(111)", "bare IrO₂(110)", "bare Mo(110)", "bare Nb(110)", "bare NiAl(110)", "bare NiSi(010), in the setting Pnma, whose b is the shortest axis", "bare Pt(111)", "bare Re(0001)", "bare Rh(111)", "bare Ru(0001)", "bare Ru(10-10)", "bare RuAl(110)", "bare Ta(110)", "bare TiC(100)", "bare TiN(100)", "bare TiN(111), ending in Ti", "bare W(110)", "bare WC(0001), ending in W", "bare ZrN(100)", "bare cubic TaN(100), distorted", "bare β-Mo₂N(001)", "bare θ-TaN(0001), ending in Ta"], "about": "Plane-wave PAW DFT on slabs in the DFT code, with no zero-point terms. A learned potential proposed the structures, r²SCAN+rVV10 converged them, and any other method is a single point on those. This sort of step hasn't been checked against measurements. Where 17 saddles from the same search were set against experiments, mostly for small molecules on silicon and metals, r²SCAN+rVV10's energy from the gas was off by 0.38 eV on average (70% of their mean size), and too low in 16. In a related check of 14 measured bonds of H, O, Cl and I atoms to metals, r²SCAN+rVV10 overbound by a mean 12% (28% in the four with a halogen), where RPBE erred by 5%. RPBE has no dispersion term, so can put a state that dispersion binds, as it does a large adsorbed molecule, far too high. The methods' agreement is therefore also counted without it."}, {"for": ["bare Co(0001)", "bare Ni(100)", "bare Ni(111)", "bare Pd(111)", "bare RuO₂(110)", "bare Ti(0001)"], "about": "Plane-wave PAW DFT on slabs in the DFT code, with no zero-point terms. A learned potential proposed the structures, r²SCAN+rVV10 converged them, and any other method is a single point on those. This sort of step hasn't been checked against measurements. Where 17 saddles from the same search were set against experiments, mostly for small molecules on silicon and metals, r²SCAN+rVV10's energy from the gas was off by 0.38 eV on average (70% of their mean size), and too low in 16. In a related check of 14 measured bonds of H, O, Cl and I atoms to metals, r²SCAN+rVV10 overbound by a mean 12% (28% in the four with a halogen), where RPBE erred by 5%. The methods' agreement is therefore also counted without them."}], "members": [{"member": "bare 4H-SiC(11-20)", "note": "Its own record lists a doubt. Its path leads to CH₃ (on 1 Si) + F (on 1 Si), in a form 1.06 eV above the lowest product found in r²SCAN+rVV10. The barrier to that one wasn't calculated.", "r²SCAN+rVV10": 0.63, "HSE06-D3(BJ)": 0.94, "rev-vdW-DF2": 0.56, "RPBE": 0.56}, {"member": "bare Ag(111)", "r²SCAN+rVV10": 1.42, "rev-vdW-DF2": 1.51, "RPBE": 1.79}, {"member": "bare Al(111)", "r²SCAN+rVV10": 0.61}, {"member": "bare Au(111)", "note": "Its own record lists a doubt.", "r²SCAN+rVV10": 2.09, "rev-vdW-DF2": 2.09, "RPBE": 2.59}, {"member": "bare C54-TiSi₂(001)", "note": "Its value was withheld."}, {"member": "bare Co(0001)", "r²SCAN+rVV10": 1.0, "rev-vdW-DF2": 1.03, "RPBE": 1.33}, {"member": "bare CoSi₂(111), ending in a Si–Co–Si trilayer", "r²SCAN+rVV10": 0.62, "rev-vdW-DF2": 0.74, "RPBE": 1.06}, {"member": "bare Cu(100)", "r²SCAN+rVV10": 1.13, "rev-vdW-DF2": 1.17, "RPBE": 1.47}, {"member": "bare Cu(110)", "note": "Its own record lists a doubt.", "r²SCAN+rVV10": 1.13, "rev-vdW-DF2": 1.23, "RPBE": 1.5}, {"member": "bare Cu(111)", "r²SCAN+rVV10": 1.27, "rev-vdW-DF2": 1.33, "RPBE": 1.68}, {"member": "bare Ge(100), with buckled dimers (p(2×2))", "note": "Its own record lists a doubt.", "r²SCAN+rVV10": 0.49, "HSE06-D3(BJ)": 0.68, "rev-vdW-DF2": 0.5, "RPBE": 0.74}, {"member": "bare InP(110)", "r²SCAN+rVV10": 0.64, "HSE06-D3(BJ)": 0.83, "rev-vdW-DF2": 0.63, "RPBE": 0.84, "ωB97M-V": 0.89}, {"member": "bare Ir(111)", "note": "No path was found."}, {"member": "bare IrO₂(110)", "note": "Its own record lists a doubt. ", "r²SCAN+rVV10": 1.48, "rev-vdW-DF2": 1.29, "RPBE": 1.27}, {"member": "bare Mo(110)", "note": "Its own record lists a doubt.", "r²SCAN+rVV10": 0.86, "rev-vdW-DF2": 0.76, "RPBE": 1.11}, {"member": "bare Nb(110)", "r²SCAN+rVV10": 0.39, "rev-vdW-DF2": 0.4, "RPBE": 0.63}, {"member": "bare Ni(100)", "note": "Its own record lists a doubt. ", "r²SCAN+rVV10": 0.88, "rev-vdW-DF2": 1.03, "RPBE": 1.36}, {"member": "bare Ni(111)", "r²SCAN+rVV10": 1.16, "rev-vdW-DF2": 1.19, "RPBE": 1.51}, {"member": "bare NiAl(110)", "rev-vdW-DF2": 0.7, "RPBE": 0.9}, {"member": "bare NiO(100)", "note": "Its own record lists a doubt. Its path leads to CH₃ (on 1 Ni) + F (on 1 Ni), in a form 0.67 eV above the lowest product found in r²SCAN+rVV10. The barrier to that one wasn't calculated.", "r²SCAN+rVV10": 1.98, "HSE06-D3(BJ)": 2.91, "rev-vdW-DF2": 1.61, "RPBE": 1.85}, {"member": "bare NiSi(010), in the setting Pnma, whose b is the shortest axis", "note": "Its own record lists a doubt. Its path leads to CH₃ (on 2 Ni) + F (on 1 Si), in a form 1.32 eV above the lowest product found in r²SCAN+rVV10. The barrier to that one wasn't calculated.", "rev-vdW-DF2": 0.49, "RPBE": 0.79}, {"member": "bare Pd(111)", "note": "Its own record lists a doubt.", "r²SCAN+rVV10": 1.6, "rev-vdW-DF2": 1.61, "RPBE": 2.12}, {"member": "bare Pt(111)", "note": "Its own record lists a doubt.", "r²SCAN+rVV10": 1.8, "rev-vdW-DF2": 1.76, "RPBE": 2.23}, {"member": "bare Re(0001)", "r²SCAN+rVV10": 1.2, "rev-vdW-DF2": 1.14, "RPBE": 1.38}, {"member": "bare Rh(111)", "note": "No path was found."}, {"member": "bare Ru(0001)", "note": "No path was found."}, {"member": "bare Ru(10-10)", "note": "No path was found."}, {"member": "bare RuAl(110)", "note": "Its own record lists a doubt. Its saddle is very loose, or another motion's. At its highest saddle the molecule is also losing an H, so that isn't the saddle of the named bond's plain splitting.", "r²SCAN+rVV10": 0.56, "rev-vdW-DF2": 0.51}, {"member": "bare RuO₂(110)", "note": "Its own record lists a doubt. Its path leads to CH₃ (on 1 Ru) + F (on 1 Ru), in a form 1.01 eV above the lowest product found in r²SCAN+rVV10. The barrier to that one wasn't calculated.", "r²SCAN+rVV10": 1.41, "rev-vdW-DF2": 1.4, "RPBE": 1.42}, {"member": "bare Si(100), with buckled dimers (p(2×2))", "note": "Its own record lists a doubt.", "r²SCAN+rVV10": 0.14, "HSE06-D3(BJ)": 0.25, "rev-vdW-DF2": 0.14, "RPBE": 0.34}, {"member": "bare Si(111), with adatoms and rest atoms (2×2)", "note": "Its own record lists a doubt.", "r²SCAN+rVV10": 0.59, "HSE06-D3(BJ)": 0.67, "rev-vdW-DF2": 0.61, "RPBE": 0.79}, {"member": "bare Ta(110)", "r²SCAN+rVV10": 0.44, "rev-vdW-DF2": 0.45, "RPBE": 0.7}, {"member": "bare Ti(0001)", "note": "Its own record lists a doubt.", "r²SCAN+rVV10": 0.35, "rev-vdW-DF2": 0.25, "RPBE": 0.44}, {"member": "bare TiC(100)", "note": "Its value was withheld."}, {"member": "bare TiN(100)", "note": "Its own record lists a doubt.", "r²SCAN+rVV10": 0.66, "rev-vdW-DF2": 0.64, "RPBE": 0.73}, {"member": "bare TiN(111), ending in Ti", "note": "Its own record lists a doubt.", "r²SCAN+rVV10": 0.27, "rev-vdW-DF2": 0.17, "RPBE": 0.37}, {"member": "bare W(110)", "r²SCAN+rVV10": 0.82, "rev-vdW-DF2": 0.74, "RPBE": 0.87}, {"member": "bare WC(0001), ending in W", "note": "Its own record lists a doubt. Its saddle is very loose, or another motion's. At its highest saddle the molecule is also losing an H, so that isn't the saddle of the named bond's plain splitting. Its path leads to CH₂ (on 3 W) + F (on 1 W) + H (on 3 W), in a form 0.75 eV above the lowest product found in r²SCAN+rVV10. The barrier to that one wasn't calculated.", "r²SCAN+rVV10": 0.86, "rev-vdW-DF2": 0.79, "RPBE": 1.13}, {"member": "bare ZrN(100)", "r²SCAN+rVV10": 0.43, "rev-vdW-DF2": 0.39, "RPBE": 0.41}, {"member": "bare amorphous HfO₂", "note": "Its own record lists a doubt. At the saddle O82–C94 is 2.16 Å and the angle O82–C94–F98 is 148°, so O82 attacks from behind the bond. ", "r²SCAN+rVV10": 0.79, "HSE06-D3(BJ)": 0.95, "rev-vdW-DF2": 0.79, "RPBE": 1.08}, {"member": "bare amorphous InGaZnO₄", "note": "Its own record lists a doubt. At the saddle O82–C94 is 2.06 Å and the angle O82–C94–F98 is 167°, so O82 attacks from behind the bond. ", "r²SCAN+rVV10": 0.85, "HSE06-D3(BJ)": 1.04, "rev-vdW-DF2": 0.85, "RPBE": 1.06, "ωB97M-V": 1.0}, {"member": "bare anatase TiO₂(001)", "note": "Its own record lists a doubt. By intermediate 1, before the gas splits, the slab's own bonds have changed (Ti91–O101 parted). At the saddle O101–C109 is 2.05 Å and the angle O101–C109–F113 is 174°, so O101 attacks from behind the bond. ", "r²SCAN+rVV10": 0.73, "HSE06-D3(BJ)": 0.83, "rev-vdW-DF2": 0.74, "RPBE": 0.9, "ωB97M-V": 0.91}, {"member": "bare anatase TiO₂(101)", "r²SCAN+rVV10": 1.56, "HSE06-D3(BJ)": 1.77, "rev-vdW-DF2": 1.51, "RPBE": 1.76, "ωB97M-V": 1.74}, {"member": "bare cubic TaN(100), distorted", "note": "Its own record lists a doubt.", "r²SCAN+rVV10": 0.51, "rev-vdW-DF2": 0.45, "RPBE": 0.84}, {"member": "bare diamond(100), with symmetric dimers (2×1)", "note": "Its own record lists a doubt.", "r²SCAN+rVV10": 1.41, "HSE06-D3(BJ)": 1.61, "rev-vdW-DF2": 1.32, "RPBE": 1.64}, {"member": "bare monoclinic HfO₂(-111)", "r²SCAN+rVV10": 1.44, "HSE06-D3(BJ)": 1.64, "rev-vdW-DF2": 1.38, "RPBE": 1.61, "ωB97M-V": 1.61}, {"member": "bare monoclinic HfO₂(001)", "note": "Its own record lists a doubt. By intermediate 1, before the gas splits, the slab's own bonds have changed (Hf87–O92 formed, and Hf85–O92 parted). That is one of the two moves that lead to a lower form of the slab, though in r²SCAN+rVV10 it costs 0.1 to 0.2 eV by itself. The highest saddle comes before the splitting's own, which lies at -0.61 eV in r²SCAN+rVV10. At saddle 2 O92–C97 is 2.14 Å and the angle O92–C97–F101 is 171°, so O92 attacks from behind the bond. ", "r²SCAN+rVV10": 0.56, "HSE06-D3(BJ)": 0.73, "rev-vdW-DF2": 0.6, "RPBE": 0.9, "ωB97M-V": 0.73}, {"member": "bare monoclinic WO₃(001)", "note": "Its own record lists a doubt.", "r²SCAN+rVV10": 1.71, "HSE06-D3(BJ)": 2.17, "rev-vdW-DF2": 1.65, "RPBE": 1.95, "ωB97M-V": 1.92}, {"member": "bare monoclinic ZrO₂(-111)", "r²SCAN+rVV10": 1.48, "HSE06-D3(BJ)": 1.67, "rev-vdW-DF2": 1.41, "RPBE": 1.65, "ωB97M-V": 1.64}, {"member": "bare rutile TiO₂(110)", "note": "Its own record lists a doubt.", "r²SCAN+rVV10": 1.78, "HSE06-D3(BJ)": 1.98, "rev-vdW-DF2": 1.73, "RPBE": 2.0, "ωB97M-V": 1.94}, {"member": "bare tetragonal SrTiO₃(001), SrO-ended", "note": "Its own record lists a doubt. At the saddle O89–C97 is 2.01 Å and the angle O89–C97–F101 is 162°, so O89 attacks from behind the bond. ", "r²SCAN+rVV10": 1.41, "HSE06-D3(BJ)": 1.55, "rev-vdW-DF2": 1.34, "RPBE": 1.52, "ωB97M-V": 1.67}, {"member": "bare tetragonal SrTiO₃(001), TiO₂-ended", "note": "Its own record lists a doubt.", "r²SCAN+rVV10": 1.73, "HSE06-D3(BJ)": 1.94, "rev-vdW-DF2": 1.62, "RPBE": 1.79, "ωB97M-V": 1.92}, {"member": "bare zinc-blende ZnS(110)", "r²SCAN+rVV10": 1.11, "HSE06-D3(BJ)": 1.29, "rev-vdW-DF2": 1.06, "RPBE": 1.33, "ωB97M-V": 1.35}, {"member": "bare α-Al₂O₃(0001)", "r²SCAN+rVV10": 1.19, "HSE06-D3(BJ)": 1.34, "rev-vdW-DF2": 1.09, "RPBE": 1.21, "ωB97M-V": 1.37}, {"member": "bare β-Mo₂N(001)", "note": "Its own record lists a doubt.", "r²SCAN+rVV10": 0.76, "rev-vdW-DF2": 0.7}, {"member": "bare θ-TaN(0001), ending in Ta", "note": "Its own record lists a doubt.", "r²SCAN+rVV10": 0.46, "rev-vdW-DF2": 0.54}]}, {"quantity": "the saddle's energy from the gas, in eV"}, {"quantity": "the adsorption energy, in eV"}, {"quantity": "the reaction energy, in eV"}]}